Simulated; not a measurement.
{"formula": "InAs", "space_group": "F-43m", "property": "the elastic constants, and the bulk, shear and Young's moduli", "method": {"name": "small strains, starting from the crystal as relaxed in BEEF-vdW", "program": "VASP 6.6.1", "run_in": "BEEF-vdW", "as_run": ["VASP strained the relaxed crystal, in BEEF-vdW."], "in_general": "The cell is strained slightly along each independent direction, its atoms are relaxed, and the elastic constants are read from the stresses, in the ground state's own method and magnetic order. The moduli are Hill's means for a dense polycrystal at 0 K. They say how a perfect crystal gives at first, and nothing of when it yields or breaks. Our DFT code, VASP or ABINIT gives the forces and stresses, and our own scripts fit the constants to them. Outside our DFT code they also relax the atoms, and they correct VASP's stress for its cutoff."}, "notes": ["VASP strained the relaxed crystal, in BEEF-vdW."], "values": {"bulk_modulus_in_GPa": 45, "shear_modulus_in_GPa": 24, "Young's_modulus_in_GPa": 62}, "structure": {"cell": {"a": 6.231}, "sites": [["In", "4a", 0, 0, 0], ["As", "4c", 0.25, 0.25, 0.25]], "relaxed_in": "BEEF-vdW", "starting_structure": "a measured one from the Crystallography Open Database"}, "notes_on_the_results": {"notes": ["Elastic constants in GPa (atoms relaxed under strains of about 2%): C₁₁ = 66.4, C₁₂ = 34.4, C₄₄ = 32.1.", "A polycrystal, by Hill's mean: bulk modulus 45.0 GPa, shear modulus 24.3 GPa, Young's modulus 61.7 GPa, Poisson's ratio 0.27."]}, "run_times": {"this_calculation": ["The learned potential PET-OMat, finite-difference Hessian to precondition DFT's relaxation, 2 runs (2 atoms): 9 s each on 4 vCPUs (AMD EPYC).", "VASP, BEEF-vdW relaxation in a fixed cell for the elastic constants, 2 runs (2 atoms, 19×19×19 k-mesh, 3 steps): 6.5 to 6.9 min each on 16 vCPUs (AMD EPYC).", "Together these used 3.6 vCPU-hours."]}}